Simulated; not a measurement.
{"formula": "CaCo4As12", "space_group": "Im-3", "property": "magnetic moments under pressure", "method": {"name": "r²SCAN, from cells of slightly less and more volume with the shape and atoms relaxed, at 0 K", "program": "dft", "known_error": "In our tests of r²SCAN on three strongly magnetic metals, the net moment's fall with pressure was within 12% of the measured one in two of them, but three times too small in YFe₂, and in 29 crystals whose d ln m/d ln V was 1 or more, another meta-GGA found no magnetic order in half, and typically differed by a factor of two in the rest."}, "notes": ["The remaining notes are on the crystal's structure and ground state.", "r²SCAN puts the magnetic metals Cr, Fe and Co too low in energy beside many of their compounds, so one that has been made can seem unstable, most of all where that element is among its competing phases."], "caution": "The crystal's structure or ground state is in some doubt; see the notes after the results.", "values": {"log_moment_slope_with_log_volume": 1.4, "hydrostatic_bulk_modulus_GPa": 116}, "structure": {"cell": {"a": 8.306}, "sites": [["Ca", "2a", 0, 0, 0], ["Co", "8c", 0.25, 0.25, 0.25], ["As", "24g", 0, 0.1527, 0.344]], "relaxed_in": "r²SCAN", "starting_structure": "a guess, made by putting other elements into a known structure and scaling its cell"}, "ground_state": {"method": "r²SCAN", "program": "dft", "energy_above_hull_meV_per_atom": 60, "magnetic_order": "ferromagnetic"}, "notes_on_the_results": {"notes": ["With 2% less and more volume (steps of 0.02 in ln V), and the shape and atoms relaxed, in the same magnetic order, the pressure changes by +2.42 and −2.21 GPa, which is a bulk modulus of 116 GPa.", "The integral of the spin density's size, which is 0.16 μB per atom, changes by −2.65% when squeezed and by +2.93% when stretched, so d ln m/d ln V is 1.40. The net moment changes by −0.004 and +0.001 μB per formula unit.", "The remaining notes are on the crystal's structure and ground state.", "DFT often gives a metal weak moments that the real one lacks, so this one's may not be real."]}, "run_times": {"this_property": ["r²SCAN relaxation in a fixed cell, 3 runs (17 atoms, 7×7×7 k-mesh, spin-polarised): from 19 s (2 steps) to 51 s (3 steps) on 16 vCPUs (Intel Xeon), summing to 93 s."]}}